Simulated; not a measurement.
{"formula": "VB2", "space_group": "P6/mmm", "property": "relaxed structure and ground state", "method": {"name": "vdW-DF-cx", "program": "VASP 6.6.1", "in_general": "The crystal is relaxed with density functional theory in VASP, a plane-wave PAW code, using vdW-DF-cx, a nonlocal van der Waals functional, with spin. DFT starts from a learned potential's guess (PET-MAD or PET-OMat) where that lies near the starting structure, and from the starting structure too where the guess goes far. A few collinear magnetic orders are tried wherever a moment survives, and the relaxation keeps the starting symmetry unless such an order lowers it. All this is at 0 K, for perfectly ordered crystals, without zero-point energy, spin–orbit coupling or a Hubbard U. VASP gives the energies, forces and stresses, and our own optimiser moves the atoms and the cell, with the stress corrected for the finite cutoff."}, "structure": {"cell": {"a": 2.991, "c": 3.004}, "sites": [["V", "1a", 0, 0, 0], ["B", "2d", "1/3", "2/3", 0.5]], "relaxed_in": "vdW-DF-cx", "starting_structure": "a measured one from the Crystallography Open Database", "before_relaxation": {"space_group": "P6/mmm", "cell": {"a": 2.998, "c": 3.056}, "sites": [["V", "1a", 0, 0, 0], ["B", "2d", "1/3", "2/3", 0.5]]}}, "values": {"volume_Å3_per_atom": 7.76, "density_g_per_cm3": 5.18, "formation_energy_eV_per_atom": -0.78, "band_gap_eV": 0.0, "magnetic_order": "none"}, "measured": ["Measured at 295 K: a = 2.998 Å and c = 3.056 Å (Terlan et al., Acta Crystallographica B, 2015; COD 2107290). The relaxed volume is 2.2% smaller."], "notes_on_the_results": {"notes": ["Relaxed VB₂: space group P6/mmm, 3 atoms in the primitive cell, 7.76 Å³ per atom, 5.18 g/cm³", "Neighbours: V has 12 B at 2.29 Å and 8 V (6 at 2.99 and 2 at 3.00 Å). B has 3 B at 1.73 Å and 6 V at 2.29 Å.", "Formation energy: −0.780 eV per atom, from bcc V (space group Im-3m) and α-rhombohedral B (space group R-3m).", "Magnetism: no moments. No lower state came from starting with parallel or opposed spins.", "Band gap (vdW-DF-cx): none, so it is a metal. The density of states at the Fermi level, averaged over about 0.1 eV, is 0.41 per eV per atom."]}, "run_times": {"this_calculation": ["VASP, vdW-DF-cx single point, 11 runs (light settings): from 10 s (3 atoms, 1,452 k-points) to 37 s (6 atoms, 648 k-points, spin-polarised) on 16 vCPUs, summing to 3.7 min.", "The learned potential PET-OMat, finite-difference Hessian to precondition DFT's relaxation, 2 runs (3 atoms): 11 to 12 s each on 4 vCPUs (AMD EPYC).", "VASP, vdW-DF-cx relaxation, 2 runs (3 atoms, 3 steps): 38 s (10×10×10 k-mesh) and 81 s (18×18×18 k-mesh) on 16 vCPUs (AMD EPYC).", "VASP, vdW-DF-cx single point with band energies (3 atoms, 13×13×13 k-mesh, bands at 360 k-points): 34 s on 16 vCPUs (AMD EPYC).", "Together these used 1.7 vCPU-hours."]}}